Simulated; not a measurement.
{"material": "amorphous SiO₂/largely crystalline HfO₂ with an oxide layer of 75% Ba and 25% Dy", "family": "dipole layers between amorphous silica and largely crystalline hafnia", "design": {"dopant": "Ba", "codopant": "Dy", "share": 25}, "added_cations_1e14_per_cm2": {"Ba": 5.44, "Dy": 1.81}, "method": "Learned potentials made this structure. NEP89 quenched the two films, and PET-MAD relaxed them, and then, with every mass set to 25 u, melted the middle of the stack at 5000 K, held it at 3200 K for 4.5 ps, cooled it to 1400 K in 9 ps and then to 100 K, and relaxed it. r²SCAN in our DFT code at 500 eV (PAW, Γ point, dipole correction) then relaxed it for up to 12 steps, towards 0.12 eV/Å. Atoms tagged 0 stayed where the potentials put them, and those tagged 2 moved as one body. The undoped stacks' and crystalline oxides' values were calculated beforehand in our DFT code, with the same PAW files. A threshold shift is the vacuum step of a blank, which is the same stack with a layer of HfO₂, less this stack's. The learned potential is poor for open 4f shells, so it melted Y in place of Dy, and only the DFT relaxation tells the two apart. There Dy is trivalent, with its 4f electrons held in the core, so their levels are left out of the gap.", "check_against_measurements": "This method missed its check: for six elements, differences between mean shifts were 0.32 V off, where 0.25 was allowed and predicting no change gives 0.44. That supports a large change's direction, and not its size. The other quantities are unchecked. No measured shift was compared for Ba. Measured with Dy alone, in other stacks: about −0.25 V from a 1 nm cap, of which an unknown share reached the interface (Van Elshocht et al., Journal of Vacuum Science and Technology B 27, 209, 2009).", "limits": "There is no silicon channel, gate metal or fixed charge, and the layer was put at the interface by hand. The potentials have no explicit long-range electrostatics. PET-MAD's energies favour large dipoles more than r²SCAN's do, so it probably exaggerates differences between layers. The slab's free faces can set its gap. The melt's height is fixed by an assumed volume for each oxide, which the added thickness mostly repeats.", "note": "This is one small glass. Its step scatters from glass to glass by 0.6 to 1.2 V, depending on the layer, so only the mean of many is a prediction. A state's shares are as our DFT code divides it among the atoms, and another division would give other shares.", "caution": "Some of these results are doubtful; see the notes after them.", "zero_of_the_shifts": "The blank only adds HfO₂ to HfO₂, which should shift nothing, yet its vacuum step lies 0.26 ± 0.05 V from that of the stack with no layer, for an unknown cause. So the zero of these shifts is unsure by about that much, and those from the blank were mostly more negative than the measured ones.", "threshold_shift_of_all_cells_V": {"mean": -1.202, "standard_error": 0.08, "cells": 128, "mean_from_the_stack_with_no_layer": -0.937}, "r2SCAN": {"vacuum_step_hafnia_less_silica_eV": -0.332, "slab_gap_eV": 4.152, "highest_filled_state_shares": {"O": 0.95, "Si": 0.0, "Hf": 0.03, "Ba": 0.02, "Dy": 0.0}, "lowest_empty_state_shares": {"O": 0.63, "Si": 0.24, "Hf": 0.04, "Ba": 0.09, "Dy": 0.01}, "threshold_shift_V": -1.217, "largest_force_left_eV_per_angstrom": 0.097, "dopants": {"Ba": {"effective_coordination_number": 4.56, "oxygen_bond_angstrom": 2.649, "share_of_its_oxygens_on_Si": 0.69, "share_of_its_oxygens_on_Hf": 0.35}, "Dy": {"effective_coordination_number": 5.88, "oxygen_bond_angstrom": 2.306, "share_of_its_oxygens_on_Si": 0.38, "share_of_its_oxygens_on_Hf": 0.77}}, "Si_O_Si_bridges": 41, "oxygens_on_one_Si": 14, "O_O_bonds": 0}, "structure_from_the_learned_potentials": {"cell_angstrom": [10.5, 10.5, 30.0], "elements": "O O Si O O O O O O O Si O O O Si Si O O Si Si O O Si Si O O Si O Si Si O Si Si Si Si Si O Si Si O Si O Si O O O O O Si O O O O O O Si O O O O O O O Si O O Si O O O O O Hf O O Hf O O O O O Hf Hf Hf O Hf O O O O Hf O O O Hf O O Hf Hf O O O O O O O Hf O O O Hf Hf Hf O O O O O O O O Hf O O O Hf Hf Hf O Hf O Hf O O Hf O O O O Hf Hf Hf O O O Ba O O Dy Ba O Ba Ba O Dy O O O O Ba Ba", "tags": "01011101001011010000100101111100011100000000010100001111011111011111100021121221221111222221221111221121121221112112212122112112122221121122122111111111111111111", "positions_angstrom": [[8.918, 8.432, 8.55], [3.008, 0.355, 12.36], [9.775, 1.052, 7.316], [7.647, 9.91, 10.356], [10.166, 9.001, 10.828], [5.461, 0.452, 11.298], [4.837, 8.443, 8.148], [6.545, 8.567, 15.965], [6.283, 1.078, 8.763], [0.777, 1.049, 6.729], [4.781, 7.204, 12.769], [5.702, 6.305, 5.719], [0.337, 1.668, 11.3], [4.75, 6.52, 10.079], [7.134, 6.383, 6.591], [3.579, 1.086, 16.341], [3.78, 4.45, 5.464], [2.109, 9.531, 5.604], [1.842, 8.138, 6.445], [5.511, 2.351, 8.118], [3.935, 5.857, 12.309], [2.535, 3.349, 7.418], [4.111, 5.93, 6.115], [8.118, 3.648, 10.653], [6.579, 3.515, 7.895], [4.671, 7.338, 14.37], [0.6, 1.926, 9.717], [2.12, 6.853, 10.671], [5.753, 7.181, 15.578], [8.772, 8.722, 10.176], [4.159, 5.885, 7.739], [8.142, 3.76, 7.617], [2.794, 3.078, 8.987], [8.266, 5.502, 14.935], [3.356, 5.887, 10.734], [10.225, 2.615, 12.553], [8.94, 2.442, 7.016], [2.239, 0.499, 6.302], [9.228, 8.556, 6.959], [8.087, 7.658, 6.19], [5.133, 6.892, 8.582], [8.111, 5.044, 6.592], [3.501, 2.99, 6.153], [4.367, 2.756, 9.187], [4.866, 2.257, 6.643], [9.392, 3.722, 11.637], [2.849, 6.98, 5.796], [7.189, 4.868, 11.204], [3.508, 9.333, 8.477], [3.264, 0.193, 7.583], [6.653, 6.576, 8.134], [2.259, 8.384, 8.014], [8.337, 7.22, 10.837], [0.754, 3.447, 9.197], [8.52, 3.936, 15.312], [4.057, 10.061, 11.488], [0.204, 7.961, 6.502], [2.936, 4.408, 10.142], [7.421, 2.178, 10.752], [6.343, 7.05, 12.455], [4.314, 8.6, 12.151], [3.903, 2.113, 15.14], [8.663, 4.085, 9.128], [6.723, 0.746, 10.301], [3.513, 9.706, 10.006], [0.907, 3.269, 13.383], [7.631, 6.256, 11.967], [2.202, 1.614, 9.535], [6.686, 5.874, 15.267], [9.102, 10.183, 6.707], [2.8, 1.732, 5.371], [9.939, 0.973, 8.936], [10.34, 8.033, 24.202], [6.776, 2.342, 19.259], [8.745, 2.735, 20.742], [6.839, 2.785, 24.205], [3.276, 5.201, 18.956], [1.592, 4.078, 24.576], [3.34, 1.31, 22.815], [1.297, 7.844, 20.514], [10.338, 9.284, 22.619], [3.34, 2.784, 24.203], [5.196, 1.103, 19.28], [10.23, 9.164, 20.413], [9.77, 8.172, 18.454], [8.529, 6.573, 19.283], [8.59, 1.639, 24.629], [3.34, 6.561, 22.817], [6.841, 6.56, 22.817], [8.588, 9.328, 24.577], [8.59, 5.448, 23.104], [6.355, 10.024, 18.777], [10.34, 6.562, 22.813], [1.588, 1.637, 24.627], [1.782, 1.25, 19.146], [7.26, 5.022, 18.811], [1.582, 10.414, 20.968], [10.346, 3.92, 20.441], [3.34, 8.034, 24.204], [5.089, 1.638, 24.628], [7.151, 7.785, 18.567], [8.518, 10.486, 20.728], [10.339, 1.311, 22.816], [3.391, 10.408, 19.128], [4.886, 8.095, 20.267], [5.09, 6.888, 24.629], [8.301, 9.04, 17.086], [6.839, 9.283, 22.62], [10.339, 4.035, 22.622], [5.273, 0.1, 21.047], [6.69, 8.961, 20.447], [8.774, 1.368, 19.148], [6.841, 8.033, 24.204], [10.257, 5.397, 18.95], [1.55, 5.238, 20.927], [5.085, 4.079, 24.577], [8.586, 4.08, 24.579], [3.797, 2.529, 19.425], [6.84, 1.311, 22.817], [2.267, 1.622, 17.238], [8.592, 6.887, 24.629], [5.09, 0.198, 23.104], [8.538, 7.923, 20.792], [1.51, 2.731, 20.489], [3.339, 4.034, 22.619], [3.259, 4.043, 20.551], [7.033, 3.972, 20.478], [1.588, 0.198, 23.101], [5.158, 4.723, 20.952], [5.089, 5.448, 23.104], [5.089, 9.328, 24.577], [8.588, 0.199, 23.104], [6.839, 4.033, 22.621], [1.407, 5.869, 17.021], [3.055, 8.926, 20.491], [1.588, 9.328, 24.575], [10.153, 2.801, 18.552], [8.618, 5.268, 20.989], [3.34, 9.282, 22.62], [10.34, 2.784, 24.205], [1.711, 6.365, 18.952], [1.589, 5.448, 23.104], [1.588, 6.888, 24.629], [9.473, 9.241, 15.589], [3.383, 9.965, 16.144], [3.283, 2.859, 12.826], [8.28, 0.528, 17.375], [0.029, 0.199, 19.023], [4.688, 8.84, 17.686], [7.591, 1.436, 15.018], [2.731, 8.032, 18.491], [4.975, 4.306, 17.245], [0.58, 9.982, 12.787], [8.48, 5.918, 13.333], [10.297, 4.483, 16.841], [9.34, 1.533, 13.35], [4.816, 6.832, 16.834], [4.966, 1.18, 17.255], [9.238, 6.257, 15.996], [0.266, 6.008, 9.477], [1.232, 8.347, 16.225]]}, "structure_after_r2SCAN": {"cell_angstrom": [10.5, 10.5, 30.0], "elements": "O O Si O O O O O O O Si O O O Si Si O O Si Si O O Si Si O O Si O Si Si O Si Si Si Si Si O Si Si O Si O Si O O O O O Si O O O O O O Si O O O O O O O Si O O Si O O O O O Hf O O Hf O O O O O Hf Hf Hf O Hf O O O O Hf O O O Hf O O Hf Hf O O O O O O O Hf O O O Hf Hf Hf O O O O O O O O Hf O O O Hf Hf Hf O Hf O Hf O O Hf O O O O Hf Hf Hf O O O Ba O O Dy Ba O Ba Ba O Dy O O O O Ba Ba", "tags": "01011101001011010000100101111100011100000000010100001111011111011111100021121221221111222221221111221121121221112112212122112112122221121122122111111111111111111", "positions_angstrom": [[8.918, 8.432, 8.55], [2.969, 0.286, 12.375], [9.775, 1.052, 7.316], [7.656, 9.933, 10.359], [10.194, 9.017, 10.784], [5.44, 0.444, 11.284], [4.837, 8.443, 8.148], [7.02, 8.303, 15.48], [6.283, 1.078, 8.763], [0.777, 1.049, 6.729], [4.825, 7.178, 12.662], [5.702, 6.305, 5.719], [0.403, 1.749, 11.343], [4.764, 6.502, 10.074], [7.134, 6.383, 6.591], [4.066, 0.972, 15.958], [3.78, 4.45, 5.464], [2.109, 9.531, 5.604], [1.842, 8.138, 6.445], [5.511, 2.351, 8.118], [3.938, 5.84, 12.27], [2.535, 3.349, 7.418], [4.111, 5.93, 6.115], [8.12, 3.649, 10.65], [6.579, 3.515, 7.895], [4.732, 7.282, 14.268], [0.599, 1.935, 9.738], [2.135, 6.845, 10.63], [6.013, 7.043, 15.276], [8.791, 8.758, 10.158], [4.159, 5.885, 7.739], [8.142, 3.76, 7.617], [2.794, 3.078, 8.987], [8.366, 5.464, 14.726], [3.357, 5.871, 10.703], [10.162, 2.604, 12.606], [8.94, 2.442, 7.016], [2.239, 0.499, 6.302], [9.228, 8.556, 6.959], [8.087, 7.658, 6.19], [5.133, 6.892, 8.582], [8.111, 5.044, 6.592], [3.501, 2.99, 6.153], [4.367, 2.756, 9.187], [4.866, 2.257, 6.643], [9.383, 3.715, 11.644], [2.849, 6.98, 5.796], [7.208, 4.886, 11.177], [3.508, 9.333, 8.477], [3.264, 0.193, 7.583], [6.653, 6.576, 8.134], [2.259, 8.384, 8.014], [8.351, 7.242, 10.747], [0.751, 3.447, 9.19], [8.72, 3.92, 15.02], [4.037, 10.049, 11.484], [0.204, 7.961, 6.502], [2.933, 4.391, 10.135], [7.392, 2.196, 10.748], [6.389, 7.06, 12.374], [4.331, 8.578, 12.1], [4.36, 1.929, 14.683], [8.663, 4.085, 9.128], [6.71, 0.752, 10.305], [3.504, 9.713, 9.997], [0.782, 3.252, 13.542], [7.687, 6.287, 11.885], [2.203, 1.62, 9.547], [6.732, 5.634, 14.852], [9.102, 10.183, 6.707], [2.8, 1.732, 5.371], [9.939, 0.973, 8.936], [10.684, 7.92, 23.761], [7.116, 2.306, 18.752], [9.071, 2.573, 20.262], [7.184, 2.672, 23.764], [3.495, 5.048, 18.48], [1.937, 3.965, 24.135], [3.684, 1.197, 22.374], [1.655, 7.728, 20.093], [10.682, 9.171, 22.178], [3.684, 2.671, 23.761], [5.554, 1.057, 18.922], [10.599, 9.051, 19.966], [10.208, 8.007, 18.069], [8.857, 6.469, 18.845], [8.934, 1.526, 24.188], [3.684, 6.448, 22.376], [7.185, 6.447, 22.375], [8.932, 9.215, 24.136], [8.934, 5.335, 22.663], [6.782, 10.077, 18.413], [10.685, 6.449, 22.372], [1.933, 1.524, 24.186], [2.21, 1.076, 18.708], [7.531, 4.984, 18.42], [1.985, 10.29, 20.502], [10.624, 3.784, 19.973], [3.684, 7.921, 23.763], [5.434, 1.525, 24.187], [7.541, 7.797, 18.156], [8.863, 10.359, 20.28], [10.683, 1.198, 22.375], [3.838, 10.264, 18.693], [5.308, 8.068, 19.812], [5.434, 6.775, 24.188], [8.962, 8.643, 16.461], [7.183, 9.17, 22.179], [10.683, 3.922, 22.181], [5.649, 0.046, 20.647], [7.153, 8.936, 20.035], [9.069, 1.184, 18.588], [7.185, 7.92, 23.762], [10.556, 5.268, 18.496], [1.846, 5.121, 20.494], [5.43, 3.966, 24.136], [8.93, 3.967, 24.138], [4.042, 2.363, 19.056], [7.184, 1.198, 22.376], [2.667, 1.385, 16.766], [8.936, 6.774, 24.188], [5.434, 0.084, 22.663], [8.924, 7.8, 20.376], [1.759, 2.618, 19.932], [3.684, 3.921, 22.178], [3.523, 3.939, 20.106], [7.377, 3.862, 20.047], [1.933, 0.085, 22.66], [5.466, 4.555, 20.467], [5.434, 5.335, 22.663], [5.433, 9.215, 24.136], [8.932, 0.086, 22.662], [7.184, 3.92, 22.18], [1.647, 5.8, 16.534], [3.42, 8.785, 20.053], [1.932, 9.215, 24.134], [10.256, 2.735, 17.957], [8.95, 5.149, 20.547], [3.684, 9.169, 22.178], [10.684, 2.671, 23.764], [1.973, 6.284, 18.474], [1.933, 5.335, 22.663], [1.933, 6.775, 24.188], [10.294, 8.838, 15.107], [4.135, 9.848, 15.812], [3.156, 2.797, 12.682], [8.747, 0.142, 16.827], [0.378, 0.146, 18.628], [5.257, 8.67, 17.487], [7.385, 1.4, 14.91], [3.134, 7.891, 18.077], [5.372, 4.189, 16.986], [0.475, 9.972, 12.861], [8.651, 6.027, 13.182], [10.535, 4.35, 16.378], [9.236, 1.477, 13.261], [5.214, 6.712, 16.616], [5.384, 1.348, 16.888], [9.156, 6.265, 15.917], [0.225, 6.038, 9.504], [2.257, 8.056, 15.508]]}, "notes_on_the_results": {"known_limit": "Where our DFT code holds a lanthanide's 4f shell in the core, it uses pslibrary's PAW files with an added f projector. That projector was set by agreement with VASP, so a repeat in VASP isn't wholly independent. "}, "run_times": ["melt and quench of 2 cells with the learned potential PET-MAD, 64 runs (161 atoms): 2,192 to 5,043 s each on 4 vCPUs (AMD EPYC, Intel Xeon).", "r²SCAN relaxation in our DFT code, 128 runs (161 atoms): 113 to 1,314 s each on 16 vCPUs (AMD EPYC, Intel Xeon).", "HSE06 single point in our DFT code, 4 runs (161 atoms): 537 to 1,134 s each on 16 vCPUs (AMD EPYC, Intel Xeon)."]}